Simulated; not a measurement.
{"formula": "LiGaO2", "space_group": "Pna2_1", "property": "relaxed structure and ground state", "method": {"name": "revPBE+D3", "program": "dft", "in_general": "The crystal is relaxed with density functional theory in a plane-wave PAW code, using revPBE+D3, with spin. That is revPBE, a GGA functional, with the D3(BJ) correction for dispersion forces. DFT starts from a learned potential's guess (PET-MAD or PET-OMat) where that lies near the starting structure, and from the starting structure too where the guess goes far. A few collinear magnetic orders are tried wherever a moment survives, and the relaxation keeps the starting symmetry unless such an order lowers it. All this is at 0 K, for perfectly ordered crystals, without zero-point energy, spin–orbit coupling or a Hubbard U."}, "values": {"volume_Å3_per_atom": 10.8, "density_g_per_cm3": 4.18, "formation_energy_eV_per_atom": -2.029, "band_gap_eV": 3.38, "least_direct_gap_eV": 3.38, "magnetic_order": "none"}, "structure": {"cell": {"a": 5.41, "b": 6.352, "c": 5.027}, "sites": [["Li", "4a", 0.082, 0.1243, 0], ["Ga", "4a", 0.0835, 0.626, -0.0034], ["O", "4a", 0.0722, 0.6159, 0.6242], ["O", "4a", 0.0887, 0.1345, 0.609]], "relaxed_in": "revPBE+D3", "starting_structure": "a measured one from the Crystallography Open Database", "before_relaxation": {"space_group": "Pna2_1", "cell": {"a": 5.395, "b": 6.367, "c": 5.005}, "sites": [["Li", "4a", 0.082, 0.128, 0], ["Ga", "4a", 0.0823, 0.6263, 0.01], ["O", "4a", 0.0682, 0.6117, 0.6405], ["O", "4a", 0.0931, 0.1376, 0.6163]]}}, "measured": ["Measured at an unlisted temperature: a = 5.395 Å, b = 6.367 Å and c = 5.005 Å (Inorganic Materials (USSR) 37, 281, 2001; COD 1526802). The relaxed volume is 0.5% larger. In the measured cell, the relaxed fractional coordinates put every atom within 0.06 Å of its measured place."], "notes_on_the_results": {"notes": ["Relaxed LiGaO₂: space group Pna2_1, 16 atoms in the primitive cell, 10.80 Å³ per atom, 4.18 g/cm³", "Neighbours: Li has 4 O (1 at 1.95, 1 at 1.96 and 2 at 1.97 Å) [LiO₄ tetrahedron, angles 107 to 115°]. Ga has 4 O (1 at 1.86 and 3 at 1.87 Å) [GaO₄ tetrahedron]. O1 has 2 Ga at 1.87 Å and 2 Li at 1.95 and 1.97 Å. O2 has 2 Ga at 1.86 and 1.87 Å and 2 Li at 1.96 and 1.97 Å. The shortest Li–Ga distance is 3.08 Å, Li–Li 3.10 Å and Ga–Ga 3.11 Å.", "Formation energy: −2.029 eV per atom, from bcc Li (space group Im-3m), α-Ga (space group Cmce) and O₂ molecules.", "Magnetism: no moments survive from a start with parallel spins.", "Band gap (revPBE+D3): 3.38 eV, direct, at Γ."]}, "run_times": {"this_calculation": ["revPBE+D3 single point, 2 runs (16 atoms): 11 s (54 k-points, spin-polarised) and 11 s (240 k-points) on 4 vCPUs (AMD EPYC).", "revPBE+D3 relaxation (16 atoms, 54 k-points, 5 steps): 20 s on 4 vCPUs (AMD EPYC).", "revPBE+D3 single point with band energies, 2 runs (16 atoms, 54 k-points): 5 s (bands at 4 k-points) and 16 s (bands at 93 k-points) on 4 vCPUs (AMD EPYC).", "s-dftd3, D3 dispersion energies at several volumes (16 atoms): 1 s on 4 vCPUs (AMD EPYC).", "Together these used 4.3 vCPU-minutes."]}}